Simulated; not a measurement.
{"formula": "Hf3Ta3FeGa2", "space_group": "P-62m", "property": "Bader charges", "method": {"name": "r²SCAN, with Bader's analysis of the density", "program": "our DFT code", "known_error": "In our tests on over 100 crystals, our DFT code's and VASP's mean charges of an element differed by 0.01 e in the median, and by about 0.3 e at most, in perchlorates, where our DFT code's match a calculation with all the electrons."}, "notes": ["A Bader charge is not an oxidation state: in a salt it's usually smaller, and in an alloy it also counts how the atoms share the space.", "Our own script averages the atoms' charges, and gives any maximum of the density on a bond between two like atoms of a non-metal or metalloid to those atoms.", "Electrons between the atoms, as in an electride, count as an atom's unless the density has a maximum there.", "The values leave out spin–orbit coupling.", "The remaining notes are on the crystal's structure and ground state.", "r²SCAN puts the magnetic metals Cr, Fe and Co too low in energy beside many of their compounds, so one that has been made can seem unstable, most of all where that element is among its competing phases."], "caution": "The crystal's structure or ground state is in some doubt; see the notes after the results.", "values": {"mean_charges_e": {"Hf": 1.23, "Ta": 0.26, "Fe": -1.65, "Ga": -1.41}, "mean_basin_volumes_Å3": {"Hf": 15.3, "Ta": 18.8, "Fe": 16.4, "Ga": 20.4}}, "structure": {"cell": {"a": 7.521, "c": 3.256}, "sites": [["Hf", "3f", 0.4022, 0, 0], ["Ta", "3g", 0.7525, 0, 0.5], ["Fe", "1a", 0, 0, 0], ["Ga", "2d", "1/3", "2/3", 0.5]], "relaxed_in": "r²SCAN", "starting_structure": "a calculated one from the Open Quantum Materials Database"}, "ground_state": {"method": "r²SCAN", "program": "our DFT code", "energy_above_hull_meV_per_atom": 55, "magnetic_order": "antiferromagnetic"}, "notes_on_the_results": {"notes": ["The remaining notes are on the crystal's structure and ground state.", "DFT often gives a metal weak moments that the real one lacks, so this one's may not be real."]}, "run_times": {"this_property": ["Our DFT code, r²SCAN single point with Bader charges (18 atoms, 288 k-points, spin-polarised): 2.3 min on 16 vCPUs (AMD EPYC)."]}}